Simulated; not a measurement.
{"formula": "Ti5Co7", "space_group": "P-3m1", "property": "magnetic ground state among collinear orders", "method": {"name": "r²SCAN", "program": "dft", "known_error": "On metals of V to Ni other than oxides and halides in our tests, it told rightly whether a magnet has a net moment or is an antiferromagnet in 82 of 96, made strong magnets' net moments 14% too large on average, and gave moments to 13 of 22 that have no magnetic order. Its competing phases and elements may have used any of our builds. Put on one zero, their energies agreed within 0.13 meV per atom in nine of ten, but about one magnetic run in fifty ended in another state."}, "notes": ["The moments are spins alone, and a site's is that within a sphere whose radius is about 0.4 of its atom's shortest bond.", "A label such as Ti2 counts that element's sites, in the structure's order.", "r²SCAN puts the magnetic metals Cr, Fe and Co too low in energy beside many of their compounds, so one that has been made can seem unstable, most of all where that element is among its competing phases.", "Plain r²SCAN's moments in the antiferromagnetic metals that we tested were about right where the measured ones are large, but 1 to 2 μB too high where those are about 2 μB or less. Plain r²SCAN also gives moments, small or large, to many metals that have no magnetic order."], "caution": "Some of these results are doubtful; see the notes after them.", "values": {"magnetic_order": "antiferromagnetic", "kind_of_order_is_decided_in_this_method": true, "net_moment_μB_per_formula_unit": 0.0, "site_moments_μB": {"Ti2": [0.44, -0.44], "Ti3": [0.7, -0.7], "Co1": [1.71, -1.71], "Co2": [1.31, -1.31]}, "list_of_orders": [{"order": "the ground state's order (spins opposed in none of the Co1–Co2 pairs at 2.36 Å, all of the Co2–Ti3 pairs at 2.65 Å and all of the Co2–Co2 pairs at 4.13 Å)", "energy_meV_per_magnetic_atom": -15.1}, {"order": "spins opposed in none of the Co1–Co2 pairs at 2.36 Å, all of the Co2–Ti3 pairs at 2.65 Å and none of the Co2–Co2 pairs at 4.13 Å", "energy_meV_per_magnetic_atom": 0}, {"order": "spins opposed in half of the Co1–Co2 pairs at 2.36 Å, none of the Co2–Ti3 pairs at 2.65 Å and all of the Co2–Co2 pairs at 4.13 Å (0.2 μB on only half of the Ti)", "energy_meV_per_magnetic_atom": 41}]}, "structure": {"cell": {"a": 4.834, "c": 7.611}, "sites": [["Ti", "1a", 0, 0, 0], ["Ti", "2d", "1/3", "2/3", 0.0668], ["Ti", "2d", "1/3", "2/3", 0.447], ["Co", "1b", 0, 0, 0.5], ["Co", "6i", 0.1721, 0.8279, 0.7469]], "relaxed_in": "r²SCAN", "starting_structure": "a guess, made by putting other elements into another crystal's structure, and relaxing or resizing it with learned potentials"}, "ground_state": {"method": "r²SCAN", "program": "dft", "energy_above_hull_meV_per_atom": 130}, "notes_on_the_results": {"notes": ["By their coarse meshes of k-points, the list's energies can be several meV off.", "Spins are parallel out to 4.02 Å, and opposed in all of the Co2–Co2 pairs at 4.11 Å and in none at 4.19 Å. The spins form (001) layers 1.9 to 3.9 Å apart, three up and three down.", "This is the lowest state found from 51 collinear starts. The list's distances and energies, per Co, are from rougher runs with fewer k-points, on the structure relaxed from parallel spins. With the two compared states relaxed and with the full k-points, this state lies 15.4 meV per Co below the state that parallel spins led to. Some spins of a parallel start turned over by themselves, so there is no relaxed parallel state to compare with. The list leaves out the state without moments, which lies at +104."]}}